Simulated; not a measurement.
{"formula": "TaNiGe", "space_group": "Pnma", "property": "Bader charges", "method": {"name": "r²SCAN, with Bader's analysis of the density", "program": "our DFT code", "known_error": "In our tests on over 100 crystals, our DFT code's and VASP's mean charges of an element differed by 0.01 e in the median, and by about 0.3 e at most, in perchlorates, where our DFT code's match a calculation with all the electrons."}, "notes": ["A Bader charge is not an oxidation state: in a salt it's usually smaller, and in an alloy it also counts how the atoms share the space.", "Our own script averages the atoms' charges, and gives any maximum of the density on a bond between two like atoms of a non-metal or metalloid to those atoms.", "Electrons between the atoms, as in an electride, count as an atom's unless the density has a maximum there.", "The values leave out spin–orbit coupling."], "structure": {"cell": {"a": 6.26, "b": 3.746, "c": 7.15}, "sites": [["Ta", "4c", 0.0146, 0.25, 0.1763], ["Ni", "4c", 0.1636, 0.25, 0.5738], ["Ge", "4c", 0.2857, 0.25, 0.8866]], "relaxed_in": "r²SCAN", "starting_structure": "a calculated one from the Materials Project"}, "values": {"mean_charges_e": {"Ta": 1.19, "Ni": -0.47, "Ge": -0.72}, "mean_basin_volumes_Å3": {"Ta": 14.4, "Ni": 12.2, "Ge": 15.2}}, "ground_state": {"method": "r²SCAN", "program": "our DFT code", "energy_above_hull_meV_per_atom": 0, "magnetic_order": "none"}, "run_times": {"this_property": ["Our DFT code, r²SCAN single point with Bader charges (12 atoms, 540 k-points): 53 s on 4 vCPUs (AMD EPYC)."]}}